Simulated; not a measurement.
{"formula": "Cr0.75Zr0.25N", "space_group": "Fm-3m", "property": "random alloy", "of": {"alloy": "Cr1-xZrxN", "x": 0.25}, "method": {"name": "r²SCAN on a special quasirandom cell of 64 atoms, at 0 K and without the entropy of mixing", "program": "The DFT code, and icet 4.0 for the arrangement", "known_error": "We have no test on such alloys, and in our tests on eight alloys of two metals, the mixing energy missed the measured or fitted one by 17 meV per atom on average, and by 48 in Cu–Au."}, "notes": ["The cell's spins were started in the antiferromagnetic order that was found for CrN. No other start was tried, so a lower state may exist, and a real alloy's spins may be disordered. The mixing energy is taken from each end member's own lowest state, which for ZrN has no moments.", "In our tests on metals, r²SCAN made strong magnets' moments 14% too large on average, and gave moments to many that have no magnetic order, which can also shift a mixing energy.", "Without a U, r²SCAN's gap in a compound with moments on an open d shell can be several times too narrow, or missing.", "The distances are means over each shared site's 6 nearest atoms."], "structure": {"cell": {"a": 4.293}, "sites": [[{"Cr": 0.75, "Zr": 0.25}, "4a", 0, 0, 0], ["N", "4b", 0.5, 0.5, 0.5]], "relaxed_in": "r²SCAN", "starting_structure": "one between the relaxed CrN and ZrN, both begun in the structure of CrN, which is a measured one from the Crystallography Open Database"}, "values": {"mixing_energy_meV_per_atom": 90.4, "interaction_parameter_eV_per_shared_site": 0.964, "formation_energy_eV_per_atom": -1.041, "net_spin_moment_μB_per_atom": null, "mean_sizes_of_spin_moments_in_atomic_spheres_μB": {"Cr": 2.41, "Zr": 0.07}, "density_g_per_cm3": 6.37, "volume_Å3_per_atom": 9.89, "volume_above_vegards_law_percent": 2.9, "mean_nearest_neighbour_distances_Å": {"Cr–N": 2.13, "Zr–N": 2.2}}, "ground_state": {"method": "r²SCAN", "program": "dft", "energy_above_hull_meV_per_atom": 94}, "notes_on_the_results": {"notes": ["The cell has no gap in r²SCAN, so HSE06 wasn't run.", "Among measured and predicted phases the hull is of CrN (Fm-3m) and ZrN (P6_3/mmc), and lies 4 meV per atom below the end members in this structure, from which the mixing energy is taken.", "The mixing energy takes the end members on their usual meshes, and would be 90.6 meV per atom with them on the cell's own k-points. In our tests on small cells of metals, the k-points left errors of up to 4 meV per atom in the mixing energy.", "The cell's net moment of 0.05 μB per atom doesn't count as a value, since it depends on how this one arrangement shares the atoms between the two directions of spin.", "The structure is the supercell's average, in CrN's symmetry, and the atoms lie up to 0.16 Å from its sites. A learned potential took the relaxation's first steps, and DFT finished it.", "The formation energy is relative to antiferromagnetic bcc Cr, ω-Zr (lower in r²SCAN than its usual form) and N₂ molecules.", "The ZrN on the hull lies 16 meV per atom below a measured form, which is in space group Fm-3m (COD 1538058)."]}, "run_times": {"this_property": ["r²SCAN single point, 13 runs: from 2 s (2 atoms, 8×8×8 k-mesh, spin-polarised) to 16 s (8 atoms, 1,024 k-points, spin-polarised, light settings) on 4 vCPUs, summing to 96 s.", "r²SCAN single point, 2 runs (8 atoms, 1,024 k-points, spin-polarised, light settings): 7 to 9 s each on 16 vCPUs (AMD EPYC).", "r²SCAN relaxation, 6 runs (spin-polarised): from 5 s (2 atoms, 17×17×17 k-mesh, 6 steps) to 13 s (8 atoms, 256 k-points, 7 steps) on 4 vCPUs, summing to 53 s.", "r²SCAN relaxation, 2 runs (8 atoms, spin-polarised): 6 s (270 k-points, 8 steps) and 8 s (486 k-points, 7 steps) on 16 vCPUs.", "r²SCAN single point with band energies, 4 runs: from 5 s (2 atoms, 12×12×12 k-mesh, bands at 256 k-points) to 17 s (8 atoms, 864 k-points, bands at 301 k-points, spin-polarised) on 4 vCPUs, summing to 43 s.", "The learned potential PET-MAD, first guess at the structure, which DFT may not use (2 atoms): 11 s on 4 vCPUs (AMD EPYC).", "r²SCAN single point, 6 runs (2 atoms): from 3 s (7×7×7 k-mesh, spin-polarised) to 9 s (4,608 k-points) on 4 vCPUs, summing to 25 s.", "r²SCAN single point, 2 runs (spin-polarised): 6 s (8 atoms, 1,152 k-points) and 14 min (64 atoms, 144 k-points) on 16 vCPUs.", "r²SCAN relaxation, 3 runs (2 atoms, 4 steps): from 4 s (11×11×11 k-mesh) to 5 s (20×20×20 k-mesh) on 4 vCPUs (AMD EPYC), summing to 14 s.", "r²SCAN relaxation (64 atoms, 54 k-points, spin-polarised, 6 steps): 3.8 min on 16 vCPUs (AMD EPYC).", "The learned potential PET-OMat, relaxations of the shaken end members, with the choice of their supercell (64 atoms): 17 s on 4 vCPUs (AMD EPYC).", "icet and the learned potential PET-OMat, search for a special quasirandom structure, and its relaxation to start DFT from (64 atoms): 28 s on 4 vCPUs (AMD EPYC).", "r²SCAN relaxation, unconverged (64 atoms, 54 k-points, spin-polarised, 6 steps): 5.2 min on 16 vCPUs (AMD EPYC).", "Together these used 6.5 vCPU-hours.", "Its runs, timed or not, include those on its pure end members."]}}